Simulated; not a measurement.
{"formula": "HfZrTiAg", "space_group": "P4mm", "property": "plasma frequency and Fermi velocity", "method": {"name": "r²SCAN", "program": "The DFT code and BoltzTraP2 26.3.1", "known_error": "In our tests on 28 metals, its plasma frequencies missed the measured ones by 13% in the median and were mostly too high, most of all in the magnets Fe and FeSn, at 1.7 and 2.6 times the measured."}, "notes": ["BoltzTraP2 interpolated the bands from 1518 irreducible k-points. The sums over the Fermi surface are at 300 K, without spin–orbit coupling. The plasma frequency is Drude's, unscreened. All electrons are taken to have one mean free path λ, which isn't calculated. Correlations that make electrons heavier are left out."], "values": {"plasma_frequency_eV": 2.78, "rms_fermi_velocity_1e5_m_per_s": 2.95, "resistivity_times_mean_free_path_1e-16_ohm_m2": 21.2, "lowest_plasma_frequency_eV": 2.24, "highest_plasma_frequency_eV": 3.01, "resistivity_times_mean_free_path_along_best_axis_1e-16_ohm_m2": 18.4, "resistivity_times_mean_free_path_along_worst_axis_1e-16_ohm_m2": 30.6}, "structure": {"cell": {"a": 3.094, "c": 8.274}, "sites": [["Hf", "1a", 0, 0, 0], ["Zr", "1a", 0, 0, 0.4926], ["Ti", "1b", 0.5, 0.5, 0.2397], ["Ag", "1b", 0.5, 0.5, 0.752]], "relaxed_in": "r²SCAN", "starting_structure": "a calculated one from the Alexandria database"}, "ground_state": {"method": "r²SCAN", "program": "dft", "energy_above_hull_meV_per_atom": 40, "magnetic_order": "none"}, "notes_on_the_results": {"notes": ["The plasma frequency is 3.01 eV in the ab plane and 2.24 along c, with a root mean square of 2.78. On their own k-mesh, these sums have 0.67 states per eV and atom at the Fermi level.", "The resistivity times λ is 18.4 × 10⁻¹⁶ Ω m² in the ab plane and 30.6 along c, with a harmonic mean of 21.2."]}, "run_times": {"this_property": ["r²SCAN single point with band energies, 6 runs (4 atoms, 588 k-points): from 11 s (bands at 105 k-points) to 27 s (bands at 320 k-points) on 4 vCPUs (AMD EPYC), summing to 2.0 min.", "r²SCAN single point with band energies (4 atoms, 588 k-points, bands at 1,518 k-points): 14 s on 16 vCPUs (AMD EPYC).", "BoltzTraP2, band interpolation and Boltzmann transport, 4 runs (4 atoms, 4 bands): from 3 s (105 irreducible k-points) to 17 s (1,518 irreducible k-points) on 4 vCPUs (AMD EPYC), summing to 29 s.", "Together these used 14 vCPU-minutes."]}}